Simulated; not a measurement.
{"material": "amorphous Sn₇₁In₂₉ oxide", "nominal_atomic_percent": {"In": 10.16, "O": 64.97, "Sn": 24.87}, "how_its_cells_were_made": "The learned potential PET-MAD-S 1.6 cooled 6 melts of about 99 atoms (starting temperature 3400 to 4300 K) at 75 to 95 K/ps, with its pressure corrected to DFT's, to 45% of their starting temperature, and then to 300 K in a few ps. VASP, in r²SCAN+rVV10 without spin, then relaxed each glass's atoms and volume at 0 K. Springs kept the hot anions from pairing. So fast a quench leaves more disorder than a real glass has, and the composition may really crystallise or unmix.", "cell": "Number 5 of 6. One cell's values scatter about the glass's.", "atoms_in_the_cell": {"In": 10, "O": 65, "Sn": 25}, "structure": {"method": "A learned potential's quench, last relaxed in r²SCAN+rVV10 by our DFT code.", "cubic_cell_side_angstrom": 10.804, "positions_angstrom": {"In": [[1.67, 10.13, 4.54], [9.67, 2.43, 1.97], [7.62, 6.52, 6.11], [0.29, 5.42, 5.14], [1.81, 1.41, 1.03], [8.02, 5.06, 2.92], [2.13, 8.29, 7.47], [4.01, 0.35, 9.5], [10.6, 8.7, 10.05], [2.66, 6.41, 10.14]], "O": [[6.11, 3.38, 9.99], [1.16, 7.58, 9.12], [2.81, 0.2, 2.84], [0.21, 10.61, 9.25], [3.73, 2.57, 2.33], [1.03, 3.43, 1.57], [4.05, 5.15, 3.74], [1.51, 3.59, 4.2], [3.64, 4.86, 1.06], [6.28, 4.88, 7.21], [8.18, 1.62, 0.67], [9.06, 4.43, 1.03], [10.49, 9.06, 3.81], [4.21, 5.07, 9.23], [9.32, 10.2, 0.19], [3.76, 7.44, 0.96], [1.73, 6.07, 3.32], [9.88, 6.0, 3.48], [6.79, 6.19, 10.19], [1.67, 6.81, 5.92], [4.7, 1.97, 8.18], [7.93, 2.91, 6.4], [0.88, 6.05, 0.65], [9.62, 4.92, 9.25], [1.69, 4.6, 9.32], [7.79, 8.29, 4.85], [1.98, 2.11, 7.79], [6.63, 7.65, 7.56], [5.35, 10.21, 4.57], [5.19, 9.77, 2.02], [2.74, 10.44, 7.83], [3.49, 1.14, 5.31], [8.61, 3.14, 3.58], [3.5, 3.9, 6.51], [4.53, 6.42, 6.08], [9.35, 5.53, 6.42], [2.71, 10.46, 0.17], [6.2, 4.49, 1.71], [3.77, 7.62, 8.7], [8.67, 8.11, 9.41], [6.85, 7.12, 2.07], [0.11, 0.78, 2.23], [6.44, 1.26, 2.85], [7.52, 0.54, 9.04], [8.71, 9.73, 7.25], [9.45, 7.78, 1.29], [2.33, 8.48, 3.39], [0.87, 1.03, 5.51], [6.59, 9.32, 10.55], [0.48, 3.86, 6.5], [6.39, 0.86, 6.35], [8.8, 0.42, 4.46], [6.77, 5.49, 4.51], [3.28, 9.02, 5.77], [10.69, 2.3, 10.63], [4.86, 7.53, 3.55], [7.83, 9.72, 2.3], [10.03, 1.71, 7.84], [5.31, 9.99, 8.2], [0.44, 9.48, 6.37], [5.59, 2.79, 4.63], [3.17, 2.42, 10.4], [0.89, 8.84, 1.32], [5.23, 1.11, 0.32], [8.23, 2.99, 8.91]], "Sn": [[7.24, 9.37, 8.51], [7.76, 4.45, 10.26], [3.22, 3.46, 8.59], [6.69, 2.1, 7.94], [0.21, 4.34, 10.62], [4.56, 1.11, 3.55], [9.89, 9.86, 2.06], [9.37, 1.07, 9.72], [4.86, 3.12, 0.68], [6.78, 0.17, 1.07], [7.44, 1.86, 4.71], [5.18, 4.56, 5.44], [2.03, 2.65, 5.83], [0.32, 7.08, 2.28], [0.81, 0.44, 7.5], [5.17, 6.38, 8.08], [7.69, 7.74, 0.32], [3.2, 9.25, 1.71], [2.5, 4.28, 2.67], [3.22, 7.17, 4.7], [4.54, 10.58, 6.44], [6.38, 8.84, 3.47], [5.01, 6.14, 2.04], [9.31, 9.59, 5.43], [9.54, 3.72, 7.43]]}}, "density": {"method": "The volume that VASP's r²SCAN+rVV10 gave after the learned potential's quench.", "known_error": "It was 4% from the measured density (root mean square) in 45 oxide glasses and dense films.", "g_per_cm3": 6.79}, "thermal_conductivity": {"method": "Calculated by the harmonic theory of Allen and Feldman, in r²SCAN+rVV10 without spin, by our plane-wave PAW DFT code. That relaxed the cell's atoms again at its volume, to 0.003 eV/Å, and found its force constants by perturbation theory, at 500 eV and Γ. They were interpolated to 4×4×4 wavevectors, with the long-ranged forces of the Born charges. A mode's diffusivity sums its couplings to the others by the heat flux, and we gave that sum's delta function a Gaussian's standard deviation of 1.1 meV, which is four spacings of the lower half of the modes. The modes have Bose–Einstein statistics, and the structure is frozen at every temperature. Anharmonicity, the long free paths of sound waves, any electrons' heat and a film's interfaces are left out.", "known_error": "It usually reads low, and it failed its check on films. For about 55 bulk oxide glasses at room temperature, it gave a median 0.8 of the measured value, and 0.65 to 1.1 for eight in ten. About a quarter of those were measured as diffusivities, which we multiplied by our own heat capacities. For 19 oxide and nitride films the median was 0.8 too, but that range was 0.5 to 1.6, and it predicted the changes between one laboratory's films no better than assuming none. In–Zn and In–Ga–Zn oxides read 0.45 to 0.75, and no oxide of Hf or Zr could be checked. Other temperatures are nearly unchecked, and the cold values can be much lower still, as Si₃N₄'s was at 100 K.", "cautions": ["Some of these results are doubtful; see the notes after them."], "at_300_k_w_per_m_k": 0.819, "along_x_y_and_z_at_300_k_w_per_m_k": [0.8, 0.836, 0.82], "by_temperature_w_per_m_k": {"100 K": 0.427, "150 K": 0.58, "200 K": 0.689, "250 K": 0.765, "300 K": 0.819, "400 K": 0.884, "500 K": 0.92, "600 K": 0.942}, "notes_on_the_results": {"cautions": ["In this cell, the Bragg reflections are near or over our limit for a glass, so there may be some crystalline order."]}}, "dielectric_response": {"method": "Perturbation theory in r²SCAN+rVV10 by our DFT code, on a shifted 2×2×2 mesh, with the ions' part from the harmonic modes at Γ. One soft mode can dominate that part in a cell.", "known_error": "These weren't themselves checked against measurements. In 356 oxide cells both constants were a median 2% above those of a method in VASP, whose static constant erred by about 25% against measured oxides. That one was 1.6 to 1.8 times too high for five of nine films with much La or Zr, and only 0.4 to 0.6 of the four highest measured constants, those of Nb₂O₅, SrTa₂O₆, LaLuO₃ and a bismuth borate.", "electronic_dielectric_constant": 4.4, "static_dielectric_constant": 15.7, "mean_born_charges_e": {"In": 3.4, "O": -2.12, "Sn": 4.15}}, "run_times": ["r²SCAN+rVV10 relaxation, perturbation theory with a field and Allen–Feldman sums in our DFT code (100 atoms): 564 s on 16 vCPUs (AMD EPYC)."]}